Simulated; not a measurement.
{"formula": "Ba2B6O9(OH)4", "space_group": "P2_1", "property": "relaxed structure and ground state", "method": {"name": "vdW-DF3-opt2", "program": "VASP 6.6.1", "in_general": "The crystal is relaxed with density functional theory in VASP, a plane-wave PAW code, using vdW-DF3-opt2, a nonlocal van der Waals functional, with spin. DFT starts from a learned potential's guess (PET-MAD or PET-OMat) where that lies near the starting structure, and from the starting structure too where the guess goes far. A few collinear magnetic orders are tried wherever a moment survives, and the relaxation keeps the starting symmetry unless such an order lowers it. All this is at 0 K, for perfectly ordered crystals, without zero-point energy, spin–orbit coupling or a Hubbard U. VASP gives the energies, forces and stresses, and our own optimiser moves the atoms and the cell, with the stress corrected for the finite cutoff."}, "structure": {"cell": {"a": 6.805, "b": 8.719, "c": 8.428, "beta": 100.73}, "sites": [["Ba", "2a", 0.1931, 0, 0.2838], ["Ba", "2a", 0.2468, 0.1399, 0.7639], ["H", "2a", 0.1927, 0.8006, 0.6103], ["H", "2a", 0.3246, 0.5498, 0.7351], ["H", "2a", 0.3752, 0.8368, 0.0078], ["H", "2a", 0.4414, 0.2685, 0.2065], ["B", "2a", 0.0723, 0.3529, 0.0556], ["B", "2a", 0.092, 0.3624, 0.3661], ["B", "2a", 0.1411, 0.6337, 0.0547], ["B", "2a", 0.3527, 0.5705, 0.4072], ["B", "2a", 0.3696, 0.4631, 0.9622], ["B", "2a", 0.4579, 0.2937, 0.4532], ["O", "2a", 0.0078, 0.5148, 0.0333], ["O", "2a", 0.0354, 0.2914, 0.2057], ["O", "2a", 0.0619, 0.7737, 0.0841], ["O", "2a", 0.088, 0.8717, 0.559], ["O", "2a", 0.1577, 0.5274, 0.3604], ["O", "2a", 0.2493, 0.2698, 0.4668], ["O", "2a", 0.2666, 0.4659, 0.7901], ["O", "2a", 0.2834, 0.336, 0.0391], ["O", "2a", 0.3378, 0.6144, 0.0425], ["O", "2a", 0.407, 0.7246, 0.4051], ["O", "2a", 0.413, 0.9458, 0.019], ["O", "2a", 0.486, 0.7201, 0.6911], ["O", "2a", 0.4976, 0.9628, 0.5493]], "relaxed_in": "vdW-DF3-opt2", "starting_structure": "a measured one from the Crystallography Open Database", "before_relaxation": {"space_group": "P2_1", "cell": {"a": 6.828, "b": 8.706, "c": 8.441, "beta": 100.61}, "sites": [["Ba", "2a", 0.1963, 0, 0.2814], ["Ba", "2a", 0.2455, 0.1389, 0.7632], ["H", "2a", 0.159, 0.8218, 0.624], ["H", "2a", 0.297, 0.5288, 0.727], ["H", "2a", 0.3889, 0.854, 0.0228], ["H", "2a", 0.462, 0.2608, 0.221], ["B", "2a", 0.0717, 0.3537, 0.0576], ["B", "2a", 0.0959, 0.362, 0.3684], ["B", "2a", 0.1409, 0.6327, 0.0528], ["B", "2a", 0.3545, 0.5709, 0.4089], ["B", "2a", 0.3665, 0.4606, 0.962], ["B", "2a", 0.4591, 0.2935, 0.4518], ["O", "2a", 0.0081, 0.5165, 0.034], ["O", "2a", 0.0356, 0.294, 0.2084], ["O", "2a", 0.0648, 0.7745, 0.0808], ["O", "2a", 0.0788, 0.8725, 0.5539], ["O", "2a", 0.1614, 0.5272, 0.3617], ["O", "2a", 0.2514, 0.2695, 0.4657], ["O", "2a", 0.2666, 0.463, 0.7915], ["O", "2a", 0.2794, 0.3351, 0.0388], ["O", "2a", 0.3353, 0.6125, 0.0419], ["O", "2a", 0.4078, 0.7248, 0.4072], ["O", "2a", 0.4179, 0.9449, 0.0167], ["O", "2a", 0.4869, 0.7213, 0.6898], ["O", "2a", 0.4963, 0.963, 0.5476]]}}, "values": {"volume_Å3_per_atom": 9.83, "density_g_per_cm3": 3.73, "formation_energy_eV_per_atom": -2.412, "band_gap_eV": 5.39, "least_direct_gap_eV": 5.39, "magnetic_order": "none"}, "measured": ["Measured at an unlisted temperature: a = 6.828 Å, b = 8.706 Å, c = 8.441 Å and β = 100.61° (Wang et al., Inorganic Chemistry, 2012; COD 4328246). The relaxed volume is 0.4% smaller. In the measured cell, the relaxed fractional coordinates put every atom but H within 0.07 Å of its measured place, and every H within 0.34 Å. A measured place of H is often rough, above all where it was found with X-rays, which hardly see H and put it too near the atom that it is bonded to."], "notes_on_the_results": {"notes": ["Relaxed Ba₂B₆O₉(OH)₄: space group P2_1, 50 atoms in the primitive cell, 9.83 Å³ per atom, 3.73 g/cm³", "Neighbours: Ba1 has 10 O at 2.64 to 3.09 Å [1 more O at 3.70 Å]. Ba2 has 11 O at 2.75 to 3.12 Å [1 more O at 3.63 Å]. H1 has 1 O at 0.98 Å, and faces 1 O at 2.11 Å (O–H···O 157°). H2 and H3 have 1 O at 0.98 to 0.99 Å, and face 1 O at 1.92 to 1.98 Å (O–H···O 163 to 165°). H4 has 1 O at 1.00 Å, and faces 1 O at 1.71 Å (O–H···O 170°). B1, B2, B5 and B6 have 4 O at 1.44 to 1.52 Å. B3 and B4 have 3 O at 1.36 to 1.39 Å. O1, O3, O6 and O10 have 2 B at 1.37 to 1.52 Å (118 to 122° apart) and 2 Ba at 2.64 to 3.06 Å. O2, O5, O8 and O9 have 2 B at 1.36 to 1.52 Å (111 to 126° apart) and 1 Ba at 2.79 to 3.00 Å. O4, O7 and O11 have 1 H at 0.98 to 0.99 Å, 1 B at 1.47 to 1.49 Å and 2 Ba at 2.79 to 3.09 Å. O12 has 1 H at 1.00 Å, 1 B at 1.49 Å and 1 Ba at 2.89 Å. O13 has 2 B at 1.38 and 1.51 Å (122° apart) and 2 Ba at 2.77 and 3.12 Å. The shortest Ba–B distance is 3.29 Å.", "DFT ends in this structure both from the starting structure and from a learned potential's guess.", "Formation energy: −2.412 eV per atom, from bcc Ba (space group Im-3m), H₂ molecules, α-rhombohedral B (space group R-3m) and O₂ molecules.", "Magnetism: no moments survive from a start with parallel spins.", "Band gap (vdW-DF3-opt2): 5.39 eV, direct, at Γ."]}, "run_times": {"this_calculation": ["The learned potential PET-MAD, first guess at the structure, which DFT may not use (50 atoms): 26 s on 4 vCPUs (AMD EPYC).", "VASP, vdW-DF3-opt2 single point, 3 runs (50 atoms): from 2.5 min (12 k-points, spin-polarised, light settings) to 8.6 min (40 k-points) on 32 vCPUs (AMD EPYC), summing to 14 min.", "The learned potential PET-OMat, finite-difference Hessian to precondition DFT's relaxation, 2 runs (50 atoms): 24 s each on 4 vCPUs (Intel Xeon).", "VASP, vdW-DF3-opt2 relaxation, 2 runs (50 atoms): 8.0 min (12 k-points, 5 steps) and 52 min (8 k-points, 15 steps) on 32 vCPUs (AMD EPYC).", "VASP, vdW-DF3-opt2 single point with band energies (50 atoms, 24 k-points, bands at 75 k-points): 12 min on 32 vCPUs (AMD EPYC).", "Together these used 46 vCPU-hours."]}}